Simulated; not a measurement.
{"formula": "ErVO4", "space_group": "I4_1/amd", "property": "relaxed structure and ground state", "method": {"name": "PBE+D3", "program": "our DFT code", "in_general": "The crystal is relaxed with density functional theory in our DFT code, a plane-wave PAW code, using PBE+D3, with spin. That is PBE, a GGA functional, with the D3(BJ) correction for dispersion forces. DFT starts from a learned potential's guess (PET-MAD or PET-OMat) where that lies near the starting structure, and from the starting structure too where the guess goes far. A few collinear magnetic orders are tried wherever a moment survives, and the relaxation keeps the starting symmetry unless such an order lowers it. All this is at 0 K, for perfectly ordered crystals, without zero-point energy, spin–orbit coupling or a Hubbard U.", "caveats": ["Holding 4f in the core can leave false steps in formation energy against La and Lu, which keep it in the valence. We haven't measured them in PBE+D3. A frozen 4f shell overstates the lanthanides' contraction. In our r²SCAN tests against measured cells, insulators' volumes were typically 2% too large with Pr or Nd and 1 to 2% too small with Dy to Tm, against 0.5% too large with Y, La or Lu.", "Our PAW files hold the 4f electrons of Er in the core, as those of a trivalent ion, so its 4f moments and levels are left out unless a method treats that shell by name."]}, "notes": ["Er is calculated as trivalent, with its 4f electrons held in the core, so their moment and levels are left out. Its PAW file is pslibrary's, regenerated by Quantum ESPRESSO 7.5's atomic code with an added f projector that was set by agreement with VASP.", "Holding 4f in the core can leave false steps in formation energy against La and Lu, which keep it in the valence. We haven't measured them in PBE+D3. A frozen 4f shell overstates the lanthanides' contraction. In our r²SCAN tests against measured cells, insulators' volumes were typically 2% too large with Pr or Nd and 1 to 2% too small with Dy to Tm, against 0.5% too large with Y, La or Lu."], "values": {"volume_Å3_per_atom": 13.06, "density_g_per_cm3": 5.98, "formation_energy_eV_per_atom": -3.066, "band_gap_eV": 2.91, "least_direct_gap_eV": 2.91, "magnetic_order_without_4f_moments": "none"}, "structure": {"origin_choice": 2, "cell": {"a": 7.083, "c": 6.249}, "sites": [["Er", "4a", 0, 0.75, 0.125], ["V", "4b", 0, 0.25, 0.375], ["O", "16h", 0, 0.064, 0.1997]], "relaxed_in": "PBE+D3", "starting_structure": "a measured one from the Crystallography Open Database", "before_relaxation": {"space_group": "I4_1/amd", "origin_choice": 2, "cell": {"a": 7.098, "c": 6.272}, "sites": [["Er", "4a", 0, 0.75, 0.125], ["V", "4b", 0, 0.25, 0.375], ["O", "16h", 0, 0.063, 0.2]]}}, "measured": ["Measured at an unlisted temperature: a = 7.098 Å and c = 6.272 Å (Baglio and Sovers, Journal of Solid State Chemistry 3, 458, 1971; COD 1527109). The relaxed volume is 0.8% smaller. In the measured cell, the relaxed fractional coordinates put every atom within 0.01 Å of its measured place."], "notes_on_the_results": {"notes": ["Relaxed ErVO₄: space group I4_1/amd, 12 atoms in the primitive cell, 13.06 Å³ per atom, 5.98 g/cm³", "Neighbours: Er has 8 O (4 at 2.27 and 4 at 2.42 Å) [distorted ErO₈ triangular dodecahedron]. V has 4 O at 1.71 Å [VO₄ tetrahedron, angles 101 to 114°]. O has 1 V at 1.71 Å and 2 Er at 2.27 and 2.42 Å. The shortest Er–V distance is 3.12 Å, Er–Er 3.87 Å and V–V 3.87 Å.", "Formation energy: −3.066 eV per atom, from hcp Er (space group P6_3/mmc), bcc V (space group Im-3m) and O₂ molecules.", "Magnetism: no moments survive from a start with parallel spins. Er's 4f moment is left out, since its 4f electrons are held in the core.", "Band gap (PBE+D3): 2.91 eV, direct, at Γ."]}, "run_times": {"this_calculation": ["The learned potential PET-OMat, first guess at the structure, which DFT may not use (12 atoms): 9 s on 4 vCPUs (AMD EPYC).", "Our DFT code, PBE+D3 single point, 2 runs (12 atoms): 4 s (4×4×4 k-mesh, spin-polarised) and 7 s (256 k-points) on 4 vCPUs.", "Our DFT code, PBE+D3 relaxation (12 atoms, 4×4×4 k-mesh, 8 steps): 10 s on 4 vCPUs (AMD EPYC).", "Our DFT code, PBE+D3 single point with band energies, 3 runs (12 atoms, 4×4×4 k-mesh): from 2 s (bands at 9 k-points) to 4 s (bands at 60 k-points) on 4 vCPUs (AMD EPYC), summing to 8 s.", "s-dftd3, D3 dispersion energies at several volumes (12 atoms): 1 s on 4 vCPUs (AMD EPYC).", "Together these used 2.6 vCPU-minutes."]}}